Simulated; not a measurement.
{"formula": "Nb14WPt", "space_group": "Cmmm", "property": "orbital make-up of the electronic states", "method": {"name": "r²SCAN, with Löwdin's projections of the states", "program": "our DFT code", "known_error": "In our tests on 61 crystals, our DFT code and VASP agreed within 0.05 eV on a centre and 1 point on a share nine times in ten, but another choice of orbitals often changes a share by 10 to 60% of itself, and typically moves a centre by 0.1 eV, or by 0.3 for an early metal's d and 0.7 for a metal's p."}, "notes": ["Our DFT code projects the states on free atoms' orbitals, made orthogonal by Löwdin's method, and our own script averages over energy, so counts and shares are approximate.", "A shell's centre is the mean energy of the middle 80% of its filled states, over all its element's atoms, and its marks are the means around their 10% and 90% points. Its count includes its share of the bonds, so a formally empty shell has one too.", "Energies are from the Fermi level, and states are counted down to −12 eV, or −17 for Nb 4d and W 5d. A shell may have gaps between its marks, so its centre is a mean and needn't be a level. Weight in a distant band can pull a mark far out, and the centre too.", "Densities of states are of both spins, and are converged to about 5%, except beside narrow peaks and in dips. Those at the Fermi level are averaged over about 0.1 eV, so beside a steep edge they take in its tail.", "The rest of the states lies in shells that aren't named, such as most elements' outer s, or in no orbital, as between the atoms. Most metals' empty p shells aren't projected on, so their neighbours' counts and shares take in part of that weight.", "These states are calculated without spin–orbit coupling, which would split Pt 5d and W 5d."], "values": {"filled_shells": {"Nb 4d": {"electrons_per_atom": 4.2, "centre_eV": -1.78, "lower_mark_eV": -3.7, "upper_mark_eV": -0.4}, "W 5d": {"electrons_per_atom": 5.0, "centre_eV": -1.98, "lower_mark_eV": -3.8, "upper_mark_eV": -0.5}, "Pt 5d": {"electrons_per_atom": 8.7, "centre_eV": -4.32, "lower_mark_eV": -4.9, "upper_mark_eV": -2.2}}, "states_at_the_fermi_level_per_eV_per_atom": 0.9, "mean_states_per_eV_per_atom_in_ranges_from_the_fermi_level": {"−1.5 to 0 eV": 1.31, "−0.3 to 0 eV": 1.14, "0 to 0.3 eV": 0.79, "0 to 1.5 eV": 0.65}, "shares_at_the_fermi_level_percent": {"Nb 4d": 81, "W 5d": 3, "Pt 5d": 2, "the rest": 14}, "states_at_the_fermi_level_per_eV_per_atom_of_its_element": {"Nb 4d": 0.83, "W 5d": 0.46, "Pt 5d": 0.24}}, "structure": {"cell": {"a": 6.546, "b": 9.382, "c": 9.168}, "sites": [["Nb", "2a", 0, 0, 0], ["Nb", "2b", 0.5, 0, 0], ["Nb", "4e", 0.25, 0.25, 0], ["Nb", "4f", 0.25, 0.25, 0.5], ["Nb", "8n", 0, 0.2492, 0.2537], ["Nb", "8o", 0.2555, 0, 0.2538], ["W", "2c", 0.5, 0, 0.5], ["Pt", "2d", 0, 0, 0.5]], "relaxed_in": "r²SCAN", "starting_structure": "a calculated one from the Alexandria database"}, "ground_state": {"method": "r²SCAN", "program": "our DFT code", "energy_above_hull_meV_per_atom": 18, "magnetic_order": "none"}, "notes_on_the_results": {"notes": ["Within 1.5 eV of the Fermi level the density of states, per eV and atom and averaged over about 0.1 eV, is highest (1.56) at −0.45 eV. It stays above half of that from −2.03 to +0.18 eV, which reaches beyond those 1.5 eV. Within 1.5 eV of the Fermi level it is lowest (0.46) at +1.35 eV."]}, "run_times": {"this_property": ["Our DFT code, r²SCAN single point with density of states (16 atoms, 196 k-points, 1,008-point k-mesh for the density of states): 47 s on 16 vCPUs (AMD EPYC)."]}}